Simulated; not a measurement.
{"material": "amorphous SiO₂/largely crystalline HfO₂ with an oxide layer of 75% Tm and 25% In", "family": "dipole layers between amorphous silica and largely crystalline hafnia", "design": {"dopant": "Tm", "codopant": "In", "share": 25}, "added_cations_1e14_per_cm2": {"In": 1.81, "Tm": 5.44}, "method": "Learned potentials made this structure. NEP89 quenched the two films, and PET-MAD relaxed them, and then, with every mass set to 25 u, melted the middle of the stack at 5000 K, held it at 3200 K for 4.5 ps, cooled it to 1400 K in 9 ps and then to 100 K, and relaxed it. r²SCAN in our DFT code at 500 eV (PAW, Γ point, dipole correction) then relaxed it for up to 12 steps, towards 0.12 eV/Å. Atoms tagged 0 stayed where the potentials put them, and those tagged 2 moved as one body. The undoped stacks' and crystalline oxides' values were calculated beforehand in our DFT code, with the same PAW files. A threshold shift is the vacuum step of a blank, which is the same stack with a layer of HfO₂, less this stack's. The learned potential is poor for open 4f shells, so it melted Lu in place of Tm, and only the DFT relaxation tells the two apart. There Tm is trivalent, with its 4f electrons held in the core, so their levels are left out of the gap.", "check_against_measurements": "This method missed its check: for six elements, differences between mean shifts were 0.32 V off, where 0.25 was allowed and predicting no change gives 0.44. That supports a large change's direction, and not its size. The other quantities are unchecked. No measured shift was compared for In. No measured shift was compared for Tm.", "limits": "There is no silicon channel, gate metal or fixed charge, and the layer was put at the interface by hand. The potentials have no explicit long-range electrostatics. PET-MAD's energies favour large dipoles more than r²SCAN's do, so it probably exaggerates differences between layers. The slab's free faces can set its gap. The melt's height is fixed by an assumed volume for each oxide, which the added thickness mostly repeats.", "note": "This is one small glass. Its step scatters from glass to glass by 0.6 to 1.2 V, depending on the layer, so only the mean of many is a prediction. A state's shares are as our DFT code divides it among the atoms, and another division would give other shares.", "caution": "Some of these results are doubtful; see the notes after them.", "zero_of_the_shifts": "The blank only adds HfO₂ to HfO₂, which should shift nothing, yet its vacuum step lies 0.26 ± 0.05 V from that of the stack with no layer, for an unknown cause. So the zero of these shifts is unsure by about that much, and those from the blank were mostly more negative than the measured ones. This layer's mean shift is negative from the blank and positive from the stack with no layer, so the calculation doesn't show which way it moves a threshold.", "threshold_shift_of_all_cells_V": {"mean": -0.171, "standard_error": 0.075, "cells": 128, "mean_from_the_stack_with_no_layer": 0.094}, "r2SCAN": {"vacuum_step_hafnia_less_silica_eV": -1.112, "slab_gap_eV": 3.043, "highest_filled_state_shares": {"O": 0.95, "Si": 0.0, "Hf": 0.05, "Tm": 0.0, "In": 0.0}, "lowest_empty_state_shares": {"O": 0.52, "Si": 0.03, "Hf": 0.06, "Tm": 0.04, "In": 0.35}, "threshold_shift_V": -0.408, "largest_force_left_eV_per_angstrom": 0.321, "dopants": {"In": {"effective_coordination_number": 4.14, "oxygen_bond_angstrom": 2.106, "share_of_its_oxygens_on_Si": 0.67, "share_of_its_oxygens_on_Hf": 0.44}, "Tm": {"effective_coordination_number": 5.02, "oxygen_bond_angstrom": 2.19, "share_of_its_oxygens_on_Si": 0.65, "share_of_its_oxygens_on_Hf": 0.3}}, "Si_O_Si_bridges": 39, "oxygens_on_one_Si": 18, "O_O_bonds": 0}, "structure_from_the_learned_potentials": {"cell_angstrom": [10.5, 10.5, 29.0], "elements": "O Si O Si O O O Si O O Si Si O O Si Si O Si O Si O O O O O O Si O O Si Si O Si O O O O O O O O O Si O Si Si Si Si O O O O O O O O Si Si O O O O Si Si O O Si O O O O Si O O Hf O Hf O O O O O O O Hf Hf O Hf O O O O O O O O O O O Hf O Hf O O O Hf Hf O Hf O Hf O O O O Hf O O O O O Hf Hf Hf O Hf O Hf O O O O O Hf Hf O Hf Hf Hf O Hf O Hf O O Tm Tm O O O O O Tm O Tm O Tm In O O In Tm O O", "tags": "10011010111001110001011000111001110010000001100101111000100010110011111012112111111111122212211122222221211122212221212122211111222121122221112211111111111111111111", "positions_angstrom": [[6.339, 1.045, 12.052], [8.084, 5.656, 6.53], [2.458, 1.23, 7.726], [1.487, 2.255, 14.182], [3.998, 6.19, 9.93], [4.621, 7.228, 5.435], [2.291, 3.093, 9.833], [8.967, 0.831, 7.114], [1.842, 8.837, 13.785], [1.751, 7.282, 10.687], [2.382, 1.99, 11.043], [7.81, 8.662, 6.731], [7.625, 8.585, 8.364], [8.456, 6.971, 10.519], [1.118, 9.641, 15.014], [6.672, 9.257, 9.52], [8.011, 5.58, 8.158], [2.859, 3.557, 5.697], [8.404, 7.239, 6.203], [2.996, 6.346, 11.225], [5.014, 1.647, 7.172], [3.766, 7.078, 12.501], [8.895, 4.109, 12.737], [6.356, 9.006, 6.099], [0.539, 3.223, 7.894], [4.599, 8.04, 7.898], [5.586, 2.216, 11.192], [8.909, 4.495, 10.259], [5.885, 8.352, 10.558], [5.016, 5.669, 5.849], [3.93, 6.607, 8.324], [7.669, 10.229, 10.359], [1.231, 7.413, 9.13], [2.716, 2.999, 14.871], [9.648, 1.973, 6.165], [4.716, 5.544, 7.427], [1.652, 0.744, 10.257], [10.43, 6.488, 8.882], [6.643, 5.344, 5.765], [5.637, 10.237, 8.688], [2.336, 6.854, 8.082], [2.965, 3.714, 7.308], [6.07, 1.26, 8.319], [8.583, 2.071, 11.075], [6.807, 2.234, 16.528], [10.417, 3.417, 6.376], [4.815, 8.59, 6.369], [8.345, 6.846, 12.148], [9.85, 0.458, 8.408], [10.112, 9.965, 10.892], [8.676, 0.253, 12.994], [10.025, 9.18, 14.8], [9.894, 6.664, 12.661], [3.967, 4.629, 5.102], [7.546, 1.38, 7.672], [0.984, 8.976, 8.974], [7.927, 0.683, 11.628], [3.644, 0.997, 6.584], [3.87, 9.921, 6.154], [9.304, 4.615, 6.145], [3.985, 2.007, 11.445], [1.226, 3.705, 5.393], [8.977, 5.905, 9.412], [8.13, 3.592, 11.374], [8.76, 9.914, 6.326], [3.258, 1.998, 5.337], [0.383, 10.366, 9.567], [1.246, 0.742, 14.78], [5.856, 2.198, 9.597], [6.487, 3.565, 11.579], [8.078, 8.358, 12.739], [2.073, 2.758, 8.26], [7.019, 6.086, 12.616], [3.182, 9.048, 22.076], [3.269, 1.21, 19.684], [6.09, 8.376, 14.645], [1.43, 7.934, 22.362], [8.476, 2.451, 20.235], [10.171, 10.019, 18.229], [4.964, 2.305, 20.238], [3.199, 7.678, 18.332], [8.409, 7.655, 20.083], [4.55, 6.194, 15.521], [4.877, 5.151, 19.663], [4.826, 8.952, 18.675], [3.129, 6.169, 19.658], [2.95, 2.486, 18.052], [10.181, 0.021, 23.465], [8.429, 4.118, 23.891], [4.928, 4.118, 23.898], [1.493, 8.848, 16.366], [8.432, 1.313, 23.84], [1.432, 9.372, 23.888], [2.675, 5.075, 17.916], [6.197, 7.192, 17.949], [1.304, 7.668, 20.128], [10.18, 9.048, 22.075], [8.429, 9.37, 23.891], [4.93, 6.561, 23.841], [3.182, 5.268, 23.467], [10.177, 1.271, 21.88], [3.182, 0.018, 23.467], [1.427, 6.562, 23.834], [8.154, 5.144, 19.542], [1.426, 1.314, 23.837], [8.644, 3.468, 18.513], [10.155, 6.277, 19.704], [10.202, 7.502, 18.079], [6.68, 0.019, 23.467], [3.183, 3.798, 22.076], [8.428, 2.683, 22.365], [6.911, 2.166, 18.176], [6.676, 3.799, 22.077], [3.182, 1.272, 21.885], [4.931, 9.369, 23.894], [1.543, 8.995, 18.494], [6.675, 6.522, 21.885], [10.201, 4.824, 18.138], [6.678, 9.05, 22.075], [1.512, 10.429, 19.944], [10.18, 6.521, 21.88], [8.429, 7.934, 22.364], [6.679, 5.267, 23.469], [10.228, 0.922, 19.807], [1.363, 5.121, 20.108], [8.466, 8.969, 18.501], [4.974, 7.689, 20.26], [6.488, 6.94, 15.947], [1.433, 4.12, 23.89], [3.181, 6.522, 21.883], [4.934, 1.312, 23.843], [1.492, 2.419, 20.266], [8.431, 6.56, 23.835], [1.385, 3.674, 18.666], [6.458, 6.23, 19.806], [10.181, 3.796, 22.076], [4.93, 7.931, 22.366], [1.432, 2.683, 22.363], [10.181, 5.268, 23.464], [8.233, 3.126, 16.448], [6.58, 0.969, 19.832], [8.418, 10.429, 19.988], [4.929, 2.681, 22.367], [6.679, 1.273, 21.883], [1.612, 2.25, 12.495], [3.739, 3.882, 16.45], [0.618, 4.931, 13.018], [8.122, 8.35, 16.461], [8.235, 5.886, 15.503], [10.289, 2.298, 18.315], [6.614, 9.879, 18.307], [0.195, 3.249, 14.428], [10.222, 8.931, 12.579], [5.663, 3.246, 16.102], [7.804, 9.766, 14.724], [1.1, 6.102, 14.795], [10.024, 7.194, 15.989], [2.926, 7.058, 14.507], [3.284, 10.192, 18.176], [2.32, 5.061, 11.896], [8.703, 3.99, 14.727], [5.783, 7.774, 12.503], [7.017, 0.894, 15.72], [4.881, 10.342, 20.114]]}, "structure_after_r2SCAN": {"cell_angstrom": [10.5, 10.5, 29.0], "elements": "O Si O Si O O O Si O O Si Si O O Si Si O Si O Si O O O O O O Si O O Si Si O Si O O O O O O O O O Si O Si Si Si Si O O O O O O O O Si Si O O O O Si Si O O Si O O O O Si O O Hf O Hf O O O O O O O Hf Hf O Hf O O O O O O O O O O O Hf O Hf O O O Hf Hf O Hf O Hf O O O O Hf O O O O O Hf Hf Hf O Hf O Hf O O O O O Hf Hf O Hf Hf Hf O Hf O Hf O O Tm Tm O O O O O Tm O Tm O Tm In O O In Tm O O", "tags": "10011010111001110001011000111001110010000001100101111000100010110011111012112111111111122212211122222221211122212221212122211111222121122221112211111111111111111111", "positions_angstrom": [[6.404, 1.076, 12.009], [8.084, 5.656, 6.53], [2.458, 1.23, 7.726], [1.557, 2.1, 14.058], [4.005, 6.194, 9.917], [4.621, 7.228, 5.435], [2.323, 3.067, 9.815], [8.967, 0.831, 7.114], [1.744, 8.776, 13.387], [1.702, 7.218, 10.686], [2.462, 1.931, 10.979], [7.81, 8.662, 6.731], [7.625, 8.585, 8.364], [8.482, 6.579, 10.733], [1.173, 9.493, 14.728], [6.646, 9.227, 9.493], [8.011, 5.58, 8.158], [2.859, 3.557, 5.697], [8.404, 7.239, 6.203], [2.976, 6.292, 11.192], [5.014, 1.647, 7.172], [3.722, 7.012, 12.467], [8.982, 4.149, 12.501], [6.356, 9.006, 6.099], [0.539, 3.223, 7.894], [4.599, 8.04, 7.898], [5.652, 2.239, 11.159], [9.056, 4.255, 9.991], [5.868, 8.253, 10.46], [5.016, 5.669, 5.849], [3.93, 6.607, 8.324], [7.648, 10.139, 10.368], [1.231, 7.413, 9.123], [2.798, 2.895, 14.649], [9.648, 1.973, 6.165], [4.716, 5.544, 7.427], [1.752, 0.687, 10.177], [10.43, 6.488, 8.882], [6.643, 5.344, 5.765], [5.637, 10.237, 8.688], [2.336, 6.854, 8.082], [2.965, 3.714, 7.308], [6.07, 1.26, 8.319], [8.673, 1.963, 11.024], [6.741, 1.944, 16.08], [10.417, 3.417, 6.376], [4.815, 8.59, 6.369], [8.336, 6.618, 12.378], [9.85, 0.458, 8.408], [10.112, 10.088, 10.865], [8.666, 0.134, 12.954], [10.07, 9.11, 14.665], [9.849, 6.556, 13.008], [3.967, 4.629, 5.102], [7.546, 1.38, 7.672], [0.984, 8.976, 8.974], [7.964, 0.615, 11.592], [3.644, 0.997, 6.584], [3.87, 9.921, 6.154], [9.304, 4.615, 6.145], [4.054, 2.007, 11.412], [1.226, 3.705, 5.393], [9.026, 5.781, 9.402], [8.25, 3.497, 11.185], [8.76, 9.914, 6.326], [3.258, 1.998, 5.337], [0.415, 10.39, 9.538], [1.39, 0.599, 14.686], [5.877, 2.224, 9.564], [6.616, 3.576, 11.463], [8.024, 8.211, 12.671], [2.073, 2.758, 8.26], [6.99, 5.991, 13.042], [3.21, 8.533, 21.576], [3.322, 0.765, 19.192], [5.951, 8.2, 14.504], [1.457, 7.418, 21.862], [8.504, 1.941, 19.72], [10.229, 9.537, 17.746], [5.006, 1.831, 19.764], [3.264, 7.252, 17.83], [8.453, 7.148, 19.614], [4.591, 5.901, 15.29], [4.884, 4.692, 18.958], [4.901, 8.511, 18.188], [3.139, 5.736, 19.167], [3.08, 2.141, 17.641], [10.208, -0.494, 22.964], [8.457, 3.603, 23.391], [4.956, 3.602, 23.398], [1.76, 8.497, 15.891], [8.459, 0.797, 23.34], [1.46, 8.857, 23.388], [2.567, 4.746, 17.447], [6.339, 6.781, 17.506], [1.373, 7.166, 19.637], [10.207, 8.533, 21.575], [8.456, 8.855, 23.39], [4.957, 6.046, 23.341], [3.209, 4.753, 22.967], [10.205, 0.756, 21.38], [3.21, -0.498, 22.967], [1.454, 6.047, 23.333], [8.162, 4.641, 19.042], [1.454, 0.798, 23.337], [8.685, 2.968, 18.015], [10.183, 5.769, 19.203], [10.258, 7.046, 17.612], [6.708, -0.496, 22.967], [3.21, 3.283, 21.576], [8.456, 2.167, 21.865], [6.834, 1.827, 17.723], [6.704, 3.284, 21.577], [3.209, 0.756, 21.385], [4.958, 8.854, 23.394], [1.601, 8.534, 18.058], [6.702, 6.007, 21.385], [10.222, 4.324, 17.695], [6.705, 8.535, 21.575], [1.561, 9.937, 19.485], [10.207, 6.005, 21.38], [8.456, 7.418, 21.864], [6.706, 4.752, 22.969], [10.28, 0.435, 19.31], [1.396, 4.619, 19.66], [8.51, 8.476, 18.061], [4.996, 7.192, 19.759], [6.568, 6.533, 15.473], [1.46, 3.605, 23.39], [3.209, 6.006, 21.383], [4.961, 0.797, 23.343], [1.518, 1.914, 19.769], [8.459, 6.044, 23.334], [1.424, 3.206, 18.188], [6.479, 5.73, 19.287], [10.209, 3.281, 21.575], [4.958, 7.416, 21.866], [1.459, 2.167, 21.863], [10.208, 4.753, 22.964], [8.361, 2.372, 15.959], [6.632, 0.521, 19.323], [8.467, 9.931, 19.508], [4.957, 2.166, 21.867], [6.706, 0.758, 21.383], [1.639, 2.139, 12.383], [3.927, 3.773, 16.153], [0.727, 4.76, 12.937], [8.153, 7.959, 16.002], [8.373, 5.441, 15.383], [10.342, 1.812, 17.83], [6.687, 9.467, 17.802], [0.235, 3.052, 14.275], [10.17, 8.848, 12.436], [5.956, 3.281, 15.698], [7.699, 9.56, 14.59], [1.312, 5.865, 14.625], [10.056, 6.885, 15.481], [2.978, 7.04, 14.53], [3.346, 9.763, 17.718], [2.378, 4.933, 11.75], [8.695, 3.637, 14.461], [5.737, 7.656, 12.401], [6.475, 0.612, 15.285], [4.954, 9.867, 19.631]]}, "notes_on_the_results": {"known_limit": "Where our DFT code holds a lanthanide's 4f shell in the core, it uses pslibrary's PAW files with an added f projector. That projector was set by agreement with VASP, so a repeat in VASP isn't wholly independent. "}, "run_times": ["melt and quench of 2 cells with the learned potential PET-MAD, 64 runs (164 atoms): 2,062 to 6,628 s each on 4 vCPUs (AMD EPYC, Intel Xeon).", "r²SCAN relaxation in our DFT code, 128 runs (164 atoms): 166 to 1,168 s each on 16 vCPUs (AMD EPYC, Intel Xeon).", "HSE06 single point in our DFT code, 4 runs (164 atoms): 522 to 1,091 s each on 16 vCPUs (AMD EPYC, Intel Xeon)."]}